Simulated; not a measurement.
{"series": "CCHCHCC(C)O*, on the clean faces of conductors", "what_changes": "the face", "about": "These values are gathered from the members' own records, and the series may have further members that aren't given here. A pair of members is compared in the methods that have both. The methods disagree on it if two put it in opposite orders, each by more than any stated margin, and it's otherwise too close to tell if one is within that margin. Signs are counted likewise. A percentage is null where the mean size is within the margin. Agreement between methods doesn't show that they're right.", "quantities": [{"quantity": "the energy of 6 CH4(g) + H2O(g) → CCHCHCC(C)O* + 12 H2(g), in eV", "methods_and_checks": ["Plane-wave PAW DFT. rev-vdW-DF2 made the structures and vibrations, from starts that learned potentials proposed, and r²SCAN+rVV10, optB88-vdW and RPBE are single points on those structures. optB88-vdW is close kin to rev-vdW-DF2, so their agreement shows little, and RPBE has no dispersion, so it binds large fragments too weakly. A star marks what is adsorbed. Each fragment is alone in its cell on a clean face, where a film that grows is crowded and rough. Energies are electronic, with no zero-point energy unless they say so. Against 9 binding energies of H, O and small molecules on Ru, Rh and Ir, derived from measurements, the mean absolute error was 0.33 eV (29% of the mean size) in rev-vdW-DF2, 0.49 (43%) in r²SCAN+rVV10, 0.33 (29%) in optB88-vdW and 0.29 (25%) in RPBE. In rev-vdW-DF2, all of them were too strong. RPBE's error is mostly that of NH₃ and two alkanes, which it binds too weakly or not at all. In rev-vdW-DF2, 7 differences between them of over 0.2 eV (0.61 on average) were 25% off, and 100% had the right sign. So rev-vdW-DF2 missed our pass mark (0.2 eV and 25%, with differences under 50% off and 85% right in sign). Trends between faces are barely tested. No measured case had a halogen, a precursor or a large ligand, or was on Mo or a compound."], "members": [{"member": "Ir(111)", "rev-vdW-DF2": 7.01, "r²SCAN+rVV10": 7.82, "optB88-vdW": 7.08, "RPBE": 8.98}, {"member": "Ir(211)", "rev-vdW-DF2": 6.61, "r²SCAN+rVV10": 7.3, "optB88-vdW": 6.74, "RPBE": 8.69}], "agreement": {"margin": 0.05, "all methods but RPBE": {"on_each_member's_sign": {"agree": 2, "disagree": 0}, "on_each_pair's_order": {"agree": 1, "disagree": 0}}, "all methods": {"on_each_member's_sign": {"agree": 2, "disagree": 0}, "on_each_pair's_order": {"agree": 1, "disagree": 0}}, "r²SCAN+rVV10 against rev-vdW-DF2": {"on_each_member's_sign": {"agree": 2, "disagree": 0}, "on_each_pair's_order": {"agree": 1, "disagree": 0}, "mean_difference": 0.75, "mean_absolute_difference_as_percent_of_the_mean_size": 11.0, "mean_absolute_difference_in_changes_between_members_as_percent_of_their_mean_size": 30.0}, "optB88-vdW against rev-vdW-DF2": {"on_each_member's_sign": {"agree": 2, "disagree": 0}, "on_each_pair's_order": {"agree": 1, "disagree": 0}, "mean_difference": 0.1, "mean_absolute_difference_as_percent_of_the_mean_size": 1.5, "mean_absolute_difference_in_changes_between_members_as_percent_of_their_mean_size": 15.0}, "RPBE against rev-vdW-DF2": {"on_each_member's_sign": {"agree": 2, "disagree": 0}, "on_each_pair's_order": {"agree": 1, "disagree": 0}, "mean_difference": 2.02, "mean_absolute_difference_as_percent_of_the_mean_size": 29.7, "mean_absolute_difference_in_changes_between_members_as_percent_of_their_mean_size": 27.5}}}]}